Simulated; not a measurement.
{"material": "GaN with Y on 33.3% of the cation sites, as a (0001) film at +1% biaxial strain", "series": ["GaN with 16 X on cation sites, in a cell of 48 formula units, as a film at +1% strain: the element X changes", "GaN with n Y on cation sites, in a cell of 48 formula units, as a film at +1% strain: the number n changes", "GaN with 16 Y on cation sites, in a cell of 48 formula units, as a film: the strain changes"], "method": "Plane-wave PAW DFT in our DFT code, with static nuclei, in a neutral periodic cell of 48 formula units, Ga32Y16N48. Structures were searched with the learned potential PET-MAD, which also proposed the steps, and relaxed on r²SCAN+rVV10's forces at the k-point (¼, ¼, ¼). Values in r²SCAN, PBEsol and LDA are each relaxed again in that functional, on its own lattice, and HSE06's are single points on the r²SCAN+rVV10 structures. Energies, gaps and charges are taken on four k-points that include Γ, after a search for lower electronic states, which also tries spin in the main method, and in the others if the gap is narrow. A gap is between the last filled and the first empty level there, a defect's included. The smooth cutoff is centred at 570 eV, or 510 eV in HSE06. The film is a bulk cell with no surfaces, whose plane is held at this strain from the same composition's stress-free wurtzite phase (positive is tensile). Its height is free. The cations are in one fixed quasi-random arrangement. Coordinations are Hoppe's effective ones, with their weighted bond lengths. The layered structure is the wurtzite's own cell, relaxed with each column's mean buckling held at zero, so it needn't be a minimum. Two cells' levels are lined up by the mean electrostatic potential at their N atoms. There is no vibrational, surface or interface energy.", "known_errors": ["The checks against measurements give mean differences, for r²SCAN+rVV10 unless another method is named. Our marks were set beforehand. A value's is in brackets, and changes between compositions or stresses have to be within 50% of their size, with 80% going the right way.", "The lattice constant a, against AlScN and GaScN films: 0.8% off on 13 values (mark 1%); the changes are 31% off; 9 of 9 go the right way. This met our marks.", "The ratio c/a, against AlScN, AlBN, GaScN and ZnMgO films: 0.9% off on 20 values (mark 1.5%); the changes are 33% off; 12 of 12 go the right way. This met our marks.", "The HSE06 gap, against AlScN, AlBN, AlYN and ZnMgO films: 12% off on 13 values (mark 10%); the changes are 39% off; 7 of 8 go the right way. This missed our marks.", "The dopant's share past which rock salt is lower than wurtzite, against where it first appears in films: 33% off on 4 values (mark 25%). This missed our marks. It's 49% against 35 to 40% in AlScN, 37% against 58% in ZnMgO, and 19% against 30% in AlCrN.", "Other dopants weren't checked, nor the effects of vacancies or strain.", "VASP's r²SCAN+rVV10 differs by 1% on 7 energies (of 339 meV per formula unit on average).", "In undoped crystals, on 33 energies (of 350 meV per formula unit on average), the differences from the RPA are 3% for r²SCAN+rVV10, 5% for r²SCAN, 9% for PBEsol, 6% for LDA and 4% for HSE06.", "A doped cell's stress-free phases are searched twice, the second time harder. So a lower form may remain.", "Another quasi-random arrangement of the dopants changed 36 energies between phases by 5% on average, and 27 meV per formula unit at most."], "energy_over_the_wurtzite_phase_meV_per_formula_unit": {"layered hexagonal (held flat)": {"r²SCAN+rVV10": 289.8, "r²SCAN": 288.9, "PBEsol": 268.1, "LDA": 280.9, "HSE06": 291.1, "methods_agree_on_the_sign": "yes"}}, "lowest_of_these": {"r²SCAN+rVV10": "wurtzite", "r²SCAN": "wurtzite", "PBEsol": "wurtzite", "LDA": "wurtzite", "HSE06": "wurtzite"}, "changes": {"from": "GaN with Y on 33.3% of the cation sites, as a (0001) film at 0% biaxial strain", "the layered hexagonal (held flat) phase's energy over the wurtzite phase's, in meV per formula unit": {"r²SCAN+rVV10": -38.4, "r²SCAN": -34.6, "PBEsol": -38.5, "LDA": -41.6, "HSE06": -35.7, "methods_agree_on_the_sign": "yes"}, "the wurtzite phase's gap, in eV": {"r²SCAN+rVV10": -0.09, "r²SCAN": -0.09, "PBEsol": -0.09, "LDA": -0.08, "HSE06": -0.12, "methods_agree_on_the_sign": "yes"}, "the wurtzite phase's last filled and first empty levels, in eV": {"HSE06": [0.08, -0.04]}}, "phases": {"wurtzite": {"search": "PET-MAD relaxed 17 starts, of which 17 kept this phase, and r²SCAN+rVV10 refined 1.", "r²SCAN+rVV10": {"a_A": 3.432, "c_A": 5.24, "c_over_a": 1.527, "mean_u": 0.3951, "least_and_most_buckling_of_a_column_A": [0.27, 0.7], "volume_per_cation_site_A3": 26.72, "by_element": {"Ga": {"coordination": 3.9, "bond_A": 1.98, "bader_charge_e": 1.61}, "Y": {"coordination": 4.1, "bond_A": 2.242, "bader_charge_e": 1.98}, "N": {"coordination": 3.6, "bond_A": 2.029, "bader_charge_e": -1.73}}, "mean_stress_in_the_plane_GPa": 2.3}, "r²SCAN": {"a_A": 3.439, "c_A": 5.258}, "PBEsol": {"a_A": 3.431, "c_A": 5.234}, "LDA": {"a_A": 3.401, "c_A": 5.185}, "gap_eV": {"r²SCAN+rVV10": 2.17, "r²SCAN": 2.18, "PBEsol": 1.76, "LDA": 1.92, "HSE06": 2.94}}, "layered hexagonal (held flat)": {"r²SCAN+rVV10": {"a_A": 3.432, "c_A": 5.061, "c_over_a": 1.475, "mean_u": 0.5, "least_and_most_buckling_of_a_column_A": [0.0, 0.0], "volume_per_cation_site_A3": 25.81, "by_element": {"Ga": {"coordination": 3.3, "bond_A": 1.914, "bader_charge_e": 1.62}, "Y": {"coordination": 4.3, "bond_A": 2.222, "bader_charge_e": 1.98}, "N": {"coordination": 3.0, "bond_A": 1.963, "bader_charge_e": -1.74}}, "mean_stress_in_the_plane_GPa": -9.2}, "r²SCAN": {"a_A": 3.439, "c_A": 5.118}, "PBEsol": {"a_A": 3.431, "c_A": 5.025}, "LDA": {"a_A": 3.401, "c_A": 4.968}, "gap_eV": {"r²SCAN+rVV10": 1.82, "r²SCAN": 1.8, "PBEsol": 1.4, "LDA": 1.54, "HSE06": 2.54}, "last_filled_and_first_empty_levels'_shifts_from_the_wurtzite_phase_eV": {"HSE06": [0.51, 0.11]}}}, "r²SCAN+rVV10_structure_of_the_wurtzite_phase": {"cell_A": [[10.295, 0.0, 0.0], [0.0, 11.887, 0.0], [0.0, 0.0, 10.48]], "fractional_positions": {"Ga": "0.9994 0.0161 0.9985; 0.1684 0.2404 0.0003; 0.9974 0.1570 0.2512; 0.9917 0.0110 0.5047; 0.1444 0.2575 0.5025; 0.9920 0.1725 0.7526; 0.1627 0.4123 0.7536; 0.9892 0.6718 0.2613; 0.1517 0.9274 0.2613; 0.9865 0.4935 0.5139; 0.9930 0.6720 0.7442; 0.1573 0.9223 0.7515; 0.3327 0.1690 0.2679; 0.5100 0.4040 0.2654; 0.5169 0.2466 0.5005; 0.3404 0.4956 0.0119; 0.5029 0.7449 0.9976; 0.5200 0.9197 0.2613; 0.5178 0.7490 0.5077; 0.5077 0.9085 0.7459; 0.8315 0.2449 0.9974; 0.6739 0.1574 0.2630; 0.6792 0.9951 0.5063; 0.8321 0.2480 0.5070; 0.6768 0.1629 0.7458; 0.8288 0.4115 0.7506; 0.6534 0.4970 0.9984; 0.8413 0.9212 0.2611; 0.6824 0.5020 0.5086; 0.8280 0.7502 0.5107; 0.6749 0.6682 0.7501; 0.8431 0.9260 0.7453", "Y": "0.1561 0.4069 0.2289; 0.9919 0.4948 0.9703; 0.1494 0.7604 0.0081; 0.1512 0.7562 0.4884; 0.3343 0.9977 0.0105; 0.5030 0.2580 0.0084; 0.3423 0.9978 0.4778; 0.3252 0.1632 0.7294; 0.5097 0.4170 0.7339; 0.3438 0.6746 0.2376; 0.3293 0.4902 0.4804; 0.3335 0.6701 0.7514; 0.6718 0.0014 0.9945; 0.8294 0.4085 0.2484; 0.8257 0.7598 0.9849; 0.6759 0.6678 0.2488", "N": "0.9972 0.0022 0.1899; 0.1661 0.2204 0.1892; 0.9903 0.1690 0.4404; 0.1326 0.4116 0.4412; 0.0002 0.0118 0.6906; 0.1382 0.2598 0.6891; 0.9993 0.1768 0.9410; 0.1851 0.4047 0.9576; 0.9890 0.5237 0.1822; 0.1511 0.7625 0.2303; 0.9715 0.6517 0.4504; 0.1428 0.9377 0.4425; 0.9964 0.4988 0.7105; 0.1484 0.7608 0.7071; 0.9927 0.6698 0.9254; 0.1498 0.9362 0.9375; 0.3410 0.0006 0.2348; 0.5047 0.2398 0.2236; 0.3285 0.1923 0.4592; 0.5288 0.4087 0.4568; 0.3347 0.9757 0.6966; 0.5206 0.2350 0.6866; 0.3265 0.1709 0.9415; 0.4930 0.4321 0.9427; 0.3506 0.4831 0.2153; 0.5146 0.7744 0.1810; 0.3512 0.6791 0.4579; 0.5334 0.9046 0.4453; 0.3132 0.4904 0.6921; 0.5239 0.7513 0.6919; 0.3350 0.6600 0.9802; 0.5022 0.8958 0.9297; 0.6763 0.0009 0.2097; 0.8344 0.2271 0.1858; 0.6752 0.1595 0.4497; 0.8316 0.4102 0.4620; 0.6736 0.9986 0.6963; 0.8327 0.2495 0.6933; 0.6779 0.1744 0.9300; 0.8040 0.4036 0.9410; 0.6483 0.4880 0.1853; 0.8506 0.7679 0.1974; 0.6734 0.6632 0.4592; 0.8396 0.9161 0.4512; 0.6922 0.5128 0.6924; 0.8336 0.7583 0.7006; 0.6508 0.6539 0.9403; 0.8552 0.9360 0.9281"}}, "run_times": ["one phase's search with PET-MAD, and its r²SCAN+rVV10 relaxations in our DFT code (96 atoms): 201 s on 4 vCPUs (AMD EPYC).", "one phase's search with PET-MAD, and its r²SCAN+rVV10 relaxations in our DFT code (96 atoms): 144 s on 8 vCPUs (AMD EPYC).", "one phase's r²SCAN+rVV10 relaxations in our DFT code as a clamped film, with starts and steps from PET-MAD (96 atoms): 142 s on 8 vCPUs (Intel Xeon).", "one route's r²SCAN+rVV10 relaxations and elastic bands in our DFT code, with starts and steps from PET-MAD (96 atoms): 1,347 s on 8 vCPUs (Intel Xeon).", "r²SCAN+rVV10 single points in our DFT code, with a search for lower electronic states and Bader charges (96 atoms): 1,746 s on 8 vCPUs (Intel Xeon).", "the phases, bands and saddle relaxed again in r²SCAN, in our DFT code, with steps from PET-MAD (96 atoms): 887 s on 8 vCPUs (Intel Xeon).", "r²SCAN single points in our DFT code, with a search for lower electronic states (96 atoms): 654 s on 8 vCPUs (Intel Xeon).", "the phases, bands and saddle relaxed again in PBEsol, in our DFT code, with steps from PET-MAD (96 atoms): 615 s on 8 vCPUs (Intel Xeon).", "PBEsol single points in our DFT code, with a search for lower electronic states (96 atoms): 55 s on 8 vCPUs (AMD EPYC).", "the phases, bands and saddle relaxed again in LDA, in our DFT code, with steps from PET-MAD (96 atoms): 656 s on 8 vCPUs (Intel Xeon).", "LDA single points in our DFT code, with a search for lower electronic states (96 atoms): 81 s on 8 vCPUs (Intel Xeon).", "HSE06 single points in our DFT code, with a search for lower electronic states (96 atoms): 1,914 s on 16 vCPUs (Intel Xeon)."]}